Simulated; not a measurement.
{"formula": "SrAuSbSe3", "space_group": "P2_1/m", "property": "plasma frequency and Fermi velocity", "method": {"name": "r²SCAN+rVV10", "program": "The DFT code and BoltzTraP2 26.3.1", "known_error": "In our tests on 28 metals, its plasma frequencies missed the measured ones by 13% in the median and were mostly too high, most of all in the magnets Fe and FeSn, at 1.7 and 2.6 times the measured."}, "notes": ["BoltzTraP2 interpolated the bands from 3888 irreducible k-points. The sums over the Fermi surface are at 300 K, without spin–orbit coupling. The plasma frequency is Drude's, unscreened. All electrons are taken to have one mean free path λ, which isn't calculated. Correlations that make electrons heavier are left out."], "caution": "Some of these results are doubtful; see the notes after them.", "values": {"plasma_frequency_eV": 1.43, "rms_fermi_velocity_1e5_m_per_s": 5.6, "resistivity_times_mean_free_path_1e-16_ohm_m2": 136, "lowest_plasma_frequency_eV": 0.16, "highest_plasma_frequency_eV": 2.01, "resistivity_times_mean_free_path_along_best_axis_1e-16_ohm_m2": 69.1, "resistivity_times_mean_free_path_along_worst_axis_1e-16_ohm_m2": null}, "structure": {"cell": {"a": 8.277, "b": 4.013, "c": 10.424, "beta": 118.37}, "sites": [["Sr", "2e", 0.2745, 0.25, 0.2517], ["Au", "2e", 0.1077, 0.25, 0.4987], ["Sb", "2e", 0.7431, 0.25, 0.1495], ["Se", "2e", 0.0658, 0.25, 0.903], ["Se", "2e", 0.5313, 0.25, 0.8651], ["Se", "2e", 0.6949, 0.25, 0.4983]], "relaxed_in": "r²SCAN+rVV10", "starting_structure": "a calculated one from the Alexandria database"}, "ground_state": {"method": "r²SCAN+rVV10", "program": "dft", "energy_above_hull_meV_per_atom": 64, "magnetic_order": "none"}, "notes_on_the_results": {"notes": ["The plasma frequency is 2.01 eV along b, 1.46 along a and 0.16 normal to the ab plane, with a root mean square of 1.43. On their own k-mesh, these sums have 0.064 states per eV and atom at the Fermi level.", "The resistivity times λ is 69.1 × 10⁻¹⁶ Ω m² along b, 133 along a and 11000 normal to the ab plane, with a harmonic mean of 136. A product of over 999 isn't given as a value, since it is only rough, and the k-mesh's noise can make it far too low.", "A plasma frequency under 0.2 eV may be mostly the k-mesh's noise.", "In this method it has few carriers, whose number rests on a slight overlap of the bands, so these figures are only rough.", "The remaining notes are on the crystal's structure and ground state.", "The crystal's relaxation moved far from the starting structure."]}, "run_times": {"this_property": ["r²SCAN+rVV10 single point with band energies, 11 runs (12 atoms, 144 k-points): from 17 s (bands at 74 k-points) to 72 s (bands at 1,420 k-points) on 16 vCPUs (AMD EPYC), summing to 7.4 min.", "BoltzTraP2, band interpolation and Boltzmann transport, 4 runs (12 atoms, 2 bands): from 2 s (74 irreducible k-points) to 10 s (1,420 irreducible k-points) on 4 vCPUs (AMD EPYC), summing to 18 s.", "BoltzTraP2, band interpolation and Boltzmann transport (12 atoms, 2 bands, 3,888 irreducible k-points): 59 s on 32 vCPUs (AMD EPYC).", "Together these used 2.5 vCPU-hours."]}}